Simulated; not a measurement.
{"formula": "YTaFe4", "space_group": "F-43m", "property": "band gap", "method": {"name": "HSE06, without phonons or spin–orbit coupling", "program": "dft", "known_error": "In our tests HSE06 closed several narrow gaps, of up to 0.3 eV, and an optical one of 0.75 eV. A zero can also be false where the real crystal has a lower symmetry."}, "notes": ["The remaining notes are on the crystal's structure and ground state.", "r²SCAN puts the magnetic metals Cr, Fe and Co too low in energy beside many of their compounds, so one that has been made can seem unstable, most of all where that element is among its competing phases.", "The magnetic orders were compared without spin–orbit coupling, which is strong on Ta, and can change which is lowest.", "r²SCAN can give a metal moments that are too large, or that the real one lacks, and can choose the wrong order."], "values": {"band_gap_eV": 0.0}, "structure": {"cell": {"a": 7.11}, "sites": [["Y", "4a", 0, 0, 0], ["Ta", "4c", 0.25, 0.25, 0.25], ["Fe", "16e", 0.6246, 0.6246, 0.6246]], "relaxed_in": "r²SCAN", "starting_structure": "a calculated one from the Alexandria database"}, "ground_state": {"method": "r²SCAN", "program": "dft", "energy_above_hull_meV_per_atom": 100, "band_gap_eV": 0.0, "band_gap_with_spin_orbit_eV": 0.0, "magnetic_order": "ferrimagnetic"}, "notes_on_the_results": {"notes": ["Neither spin has a gap at the Fermi level in HSE06."]}, "run_times": {"this_property": ["HSE06 single point with band energies (6 atoms, 6×6×6 k-mesh, bands at 6 k-points, spin-polarised): 47 s on 16 vCPUs (AMD EPYC).", "HSE06 single point (6 atoms, 6×6×6 k-mesh, spin-polarised): 31 s on 16 vCPUs (AMD EPYC).", "Together these used 21 vCPU-minutes."]}}